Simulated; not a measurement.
{"step": "AlH3(N(CH3)3)* → AlH3* + N(CH3)3*", "covered_by": "CO*, 8 in the cell, or 8.5 a nm²", "face": "NiAl(110)", "about": "Part of a network of reactions for the thermal atomic layer deposition of NiAl on itself. The slab was cut from the crystal at rev-vdW-DF2's lattice (a = 2.881 Å), and is 6.2 Å thick, with its lowest 50% of atoms held and Al and Ni outermost. In rev-vdW-DF2 it had the lowest surface energy of 8 endings of 5 low-index faces that aren't polar, each in its smallest cell, at chemical potentials midway between those of the film's equilibria with its two neighbouring solids. In rev-vdW-DF2's tests of this slab with Cl, CO and an adatom, a finer k-mesh than the energies' moved an energy of adsorption by up to 0.02 eV (1.2%), a wider cell (where the site was the same) by 0.01 eV (1.1%), and more held layers by 0.04 eV (2.9%), where the percentages are of those energies' mean size.", "method": "Plane-wave PAW DFT in our DFT code. rev-vdW-DF2 made the structures and vibrations, from starts that learned potentials proposed, and r²SCAN+rVV10, optB88-vdW and RPBE are single points on those structures. optB88-vdW is close kin to rev-vdW-DF2, so their agreement shows little. RPBE has no dispersion, so it binds large fragments too weakly, to the slab and to each other. A star marks what is adsorbed. Energies are electronic, with no zero-point energy unless they say so. PET-MAD ran with D3 dispersion. The slab is Al32Ni32, with its lowest 32 atoms held, in a cell of 0.94 nm² by 27.5 Å, with a dipole correction. Its k-mesh is 2×2 shifted for structures and 3×3 for energies, which are extrapolated from a Gaussian smearing of 0.2 eV. Each energy had a search for lower electronic states. rev-vdW-DF2's also tested for a magnet, and the other methods have spin only where it found one. In a bond or a structure the slab's atoms are marked (s) and the layer's (l), and z is from the slab's highest atom under the layer alone. Atoms count as bonded within 1.22 times the sum of their covalent radii plus 0.1 Å, and hollows of different stacking aren't told apart. Wavenumbers are with the slab held still, so by the reduced mass the stretch of a bond to one of its atoms is too low, by up to about half where that atom is much the lighter. The layer is held still too, so the stretch of a heavy atom's bond to one of its light atoms can be several times too low. The layer's copies are spectators, and whatever the equation names is added to them. Every structure has that same count, which stay whole on the slab but are arranged anew, and its energy is taken against the layer alone, as its own search arranged it, which needn't be the lowest way. What is added can squeeze the spectators into the rest of a small cell, which can cost more than on a wide face at this coverage. Only a metal atom that is added, bare or in a complex, may bond to spectators, and not if one of its ligands is their like. Any other bond to one counts as another species, and so as another step. Whether such a layer would form, or last at a process's temperature, isn't tested here. Each reactant and product is at its lowest found, in a cell of its own with the whole layer. But AlH3(N(CH3)3)* was sought by landing the free molecule, so a lower form may lie behind a barrier. A path may pass through such a form, and the values still count from the given one.", "the_layer_alone_in_rev-vdW-DF2": {"copies_by_their_bonds": {"C to 1 Ni": 8}}, "search": "The learned potential PET-MAD began 18 scans and 40 guesses with the bonds half made, tried tops in 32 further arrangements of the spectators, and refined the lowest. DFT tried 1 of its lowest paths, and a lower one may exist. Moves between sites, of the spectators too, are taken to be faster than the step.", "known_errors": ["Against 15 barriers of small molecules on Ru, Rh, Ir and NiAl, derived from measurements (three are those of functionals that match molecular beams, one of them RPBE), the mean absolute error was 0.41 eV (46% of the mean size) in rev-vdW-DF2, 0.50 (55%) in r²SCAN+rVV10, 0.35 (39%) in optB88-vdW and 0.16 (18%) in RPBE. On average rev-vdW-DF2 put the 7 from the gas 0.56 eV (77%) too low, the 5 splittings on the surface 0.29 eV (31%) too low and the 3 recombinations 0.28 eV (22%) too high. In rev-vdW-DF2, 29 differences between them of over 0.2 eV (0.87 on average) were 58% off, and 86% had the right sign. So rev-vdW-DF2 missed our pass mark (0.2 eV and 25%, with differences under 50% off and 85% right in sign). RPBE met it. Trends between faces are barely tested. No measured case had a halogen, a precursor or a large ligand, or was on Mo or a silicide.", "In all 26 whole reactions that were checked against tabulated enthalpies (of metal halides, carbonyls and RuO₄), all four methods put the way from the gaseous precursor to the film too far uphill, by a mean 1.6 to 1.9 eV a molecule (47% to 57% of the mean size). Their spread doesn't show this error, and how it's shared among the steps is unknown.", "That check is of clean faces. Among spectators only two values were checked, water's binding among O on Ru and CO's barrier to burning among O on Rh (with 0.44 of a layer, against the measured 0.5), and the mean absolute error was 0.18 eV (20% of the mean size) in rev-vdW-DF2, 0.33 (37%) in r²SCAN+rVV10, 0.18 (21%) in optB88-vdW and 0.27 (30%) in RPBE. These are too few for a pass.", "A lower arrangement may exist. A fragment that is no step's reactant has seldom had such a start.", "It found one for 1 of the 2 that had none.", "In 14 random cases with no spin in the narrower cells, VASP's r²SCAN+rVV10 gave the saddles' heights over their two ends within 0.008 eV of this program's on average (1.0% of their mean size), and 0.04 eV at worst."], "outcome": "On the lowest proposed path DFT couldn't converge this step's saddle, so the barrier is only an estimate, which may be too high or too low. The top is no stationary point: DFT relaxed it with its reacting coordinates held where PET-MAD's path was highest, and with springs on any other bond within the adsorbate that was about to part. Its distances from the slab were held too, as a first relaxation slid away from that point or was otherwise unsound. ", "entrance": "PET-MAD pressed the molecule through the layer onto the slab and lifted it off in several ways, and DFT relaxed only the highest point of the lowest one or two, with the height of its centre held and springs that keep its bonds from stretching far, which can raise it. A point whose layer then moved by over 0.8 Å is passed over, so the easiest way in may be lower. It lay 4.5 Å from the slab, and at -0.33 eV against the free molecule in rev-vdW-DF2. So no clear barrier over the gas was seen, but the potential may hide one further in. The layer moved by up to 0.5 Å in that relaxation, so a point further in may lie higher.", "in_rev-vdW-DF2": {"apart": {"AlH3(N(CH3)3)*": "Al to 2 Al and 1 Ni; H to 1 Al (×2); H to 1 Ni"}, "at_the_top": {"bonds_to_the_slab_Å": {"Al1–Ni(s)": [2.38], "Al1–Al(s)": [2.66, 2.73], "H16–Ni(s)": [1.58], "H17–Al(s)": [1.8]}, "own_bonds_Å": {"C2–N6": 1.46, "N6–C7": 1.46, "N6–C11": 1.46, "Al1–H15": 1.57, "Al1–H16": 1.81, "Al1–H17": 1.7}, "bader_charge_e": 0.02, "bader_charges_e": {"Al1": 1.92, "C2": 0.34, "N6": -0.95, "C7": 0.34, "C11": 0.34}, "work_function_eV": {"the_layer_alone": 5.56, "with_it": 4.98}, "wavenumbers_cm-1": "20 30 45 69 100 124 142 198 257 273 295 303 339 365 417 421 484 582 705 819 938 1024 1025 1034 1084 1085 1139 1154 1254 1257 1391 1392 1426 1430 1431 1432 1441 1450 1455 1457 1498 1941 2816 2818 2831 2970 2979 2979 3025 3026 3031", "to_the_nearest_spectators_Å": ["H17–C(l) 2.84", "H17–C(l) 2.87", "C11–O(l) 3.11"]}}, "notes": ["The clean face's top is no saddle.", "In RPBE the reactant lies above the free molecule at this structure, so barriers and rates from that state mean little there."], "run_times": ["a search for a fragment's layers with the learned potential PET-MAD (104 atoms): 2,151 s on 16 vCPUs (AMD EPYC).", "anneals by molecular dynamics, and relaxations with a learned potential, and not DFT (80 atoms): 96 s on one shared H100.", "relaxations with a learned potential, and not DFT (80 atoms): 1 s on one shared H100.", "rev-vdW-DF2 relaxation of a slab in our DFT code, 4 runs (80 atoms): 92 to 118 s each on 16 vCPUs (AMD EPYC).", "rev-vdW-DF2 single point on a slab in our DFT code, with a search for lower electronic states, 4 runs (80 to 97 atoms): 51 to 406 s each on 16 vCPUs (AMD EPYC, Intel Xeon).", "a search for a fragment's poses with the learned potential PET-MAD (81 atoms): 918 s on 16 vCPUs (AMD EPYC).", "a search for a step's saddles with the learned potential PET-MAD, 2 runs (81 to 97 atoms): 1,050 to 2,309 s each on 16 vCPUs (AMD EPYC).", "a search for a fragment's poses among spectators with the learned potential PET-MAD (97 atoms): 2,195 s on 16 vCPUs (Intel Xeon).", "rev-vdW-DF2 search for a saddle and its ends in our DFT code, with the learned potential PET-MAD choosing the steps (97 atoms): 1,075 s on 16 vCPUs (Intel Xeon).", "r²SCAN+rVV10 single point on a slab in our DFT code, with a search for lower electronic states, 2 runs (80 to 97 atoms): 93 to 316 s each on 16 vCPUs (AMD EPYC, Intel Xeon).", "optB88-vdW single point on a slab in our DFT code, with a search for lower electronic states, 2 runs (80 to 97 atoms): 118 to 141 s each on 16 vCPUs (Intel Xeon).", "RPBE single point on a slab in our DFT code, with a search for lower electronic states, 2 runs (80 to 97 atoms): 29 to 35 s each on 16 vCPUs (AMD EPYC).", "rev-vdW-DF2 relaxation of a held top in our DFT code, with the learned potential PET-MAD choosing the steps (97 atoms): 116 s on 16 vCPUs (Intel Xeon).", "rev-vdW-DF2 force constants of an adsorbate by finite differences in our DFT code, 3 runs (97 atoms): 353 to 2,143 s each on 16 vCPUs (AMD EPYC, Intel Xeon)."]}